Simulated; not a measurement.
{"formula": "RbLa9Ir4O24", "space_group": "I4/m", "property": "orbital make-up of the electronic states", "method": {"name": "r²SCAN, with Löwdin's projections of the states", "program": "our DFT code", "known_error": "In our tests on 61 crystals, our DFT code and VASP agreed within 0.05 eV on a centre and 1 point on a share nine times in ten, but another choice of orbitals often changes a share by 10 to 60% of itself, and typically moves a centre by 0.1 eV, or by 0.3 for an early metal's d and 0.7 for a metal's p."}, "notes": ["Our DFT code projects the states on free atoms' orbitals, made orthogonal by Löwdin's method, and our own script averages over energy, so counts and shares are approximate.", "A shell's centre is the mean energy of the middle 80% of its filled states, over all its element's atoms, and its marks are the means around their 10% and 90% points. Its count includes its share of the bonds, so a formally empty shell has one too.", "What a shell has below the lowest energy that is counted, as in the 2s bands of N, O and F, is left out, so its count can be short.", "Energies are from the valence-band top, and states are counted down to −12 eV, or −17 for Rb 4p. A shell may have gaps between its marks, so its centre is a mean and needn't be a level. Weight in a distant band can pull a mark far out, and the centre too.", "The shares of the highest filled and the lowest empty state are means over any states that are degenerate with them. Those within 0.3 eV can differ, since a flatter band nearby can outweigh that state.", "The rest of the states lies in shells that aren't named, such as most elements' outer s, or in no orbital, as between the atoms. Most metals' empty p shells aren't projected on, so their neighbours' counts and shares take in part of that weight.", "The d shell of La is wide enough to take in part of the neighbours' states, so its weight in the filled states can be too high.", "The f shell of La is empty in the free atom, so its count is mixed in from other states, and its weight in the filled states depends much on the projection.", "These states are calculated without spin–orbit coupling, which would split Ir 5d and Rb 4p, and could mix or swap the make-up of the band edges.", "The remaining notes are on the crystal's structure and ground state.", "The ground state's band edges weren't searched for again with spin–orbit coupling, so its gap with that may be too wide. The ground state's two gaps alone don't show whether spin–orbit coupling has inverted the bands.", "The magnetic orders were compared without spin–orbit coupling, which is strong on Ir, and can change which is lowest.", "r²SCAN can choose the wrong magnetic order, or give one to a crystal that really has none."], "caution": "The crystal's structure or ground state is in some doubt; see the notes after the results.", "values": {"filled_shells": {"Rb 4p": {"electrons_per_atom": 5.9, "centre_eV": -10.69, "lower_mark_eV": -10.7, "upper_mark_eV": -10.5}, "La 5d": {"electrons_per_atom": 1.1, "centre_eV": -3.94, "lower_mark_eV": -6.3, "upper_mark_eV": -1.7}, "La 4f": {"electrons_per_atom": 0.2, "centre_eV": -2.88, "lower_mark_eV": -5.3, "upper_mark_eV": -1.1}, "Ir 5d": {"electrons_per_atom": 6.3, "centre_eV": -4.56, "lower_mark_eV": -6.7, "upper_mark_eV": -0.5}, "O 2p": {"electrons_per_atom": 4.8, "centre_eV": -3.45, "lower_mark_eV": -6.1, "upper_mark_eV": -1.6}}, "shares_within_0.3_eV_of_the_valence_band_top_percent": {"Ir 5d": 49, "O 2p": 42, "La 5d": 4, "La 4f": 2, "the rest": 3}, "shares_within_0.3_eV_of_the_conduction_band_bottom_percent": {"Ir 5d": 53, "O 2p": 37, "La 5d": 5, "La 4f": 2, "the rest": 3}, "shares_of_the_highest_filled_state_percent": {"Ir 5d": 48, "O 2p": 45, "La 5d": 3, "La 4f": 2, "the rest": 2}, "shares_of_the_lowest_empty_state_percent": {"Ir 5d": 57, "O 2p": 30, "La 5d": 8, "La 4f": 2, "the rest": 2}}, "structure": {"cell": {"a": 7.729, "c": 17.964}, "sites": [["Rb", "2a", 0, 0, 0], ["La", "2b", 0, 0, 0.5], ["La", "16i", 0.1824, 0.3161, 0.3552], ["Ir", "4c", 0, 0.5, 0], ["Ir", "4e", 0, 0, 0.2603], ["O", "4e", 0, 0, 0.1512], ["O", "4e", 0, 0, 0.3728], ["O", "8h", 0.2074, 0.633, 0], ["O", "16i", 0.0602, 0.7554, 0.2656], ["O", "16i", 0.0987, 0.3675, 0.0879]], "relaxed_in": "r²SCAN", "starting_structure": "a measured one from the Crystallography Open Database"}, "ground_state": {"method": "r²SCAN", "program": "our DFT code", "energy_above_hull_meV_per_atom": 0, "magnetic_order": "antiferromagnetic"}, "notes_on_the_results": {"notes": ["The highest energy at which Rb 4p holds most of the states is −10.67 eV, and the next band begins 3.60 eV above that.", "The remaining notes are on the crystal's structure and ground state.", "In its magnetic order, a distortion shifts atoms by up to 0.03 Å, which is averaged out in the structure that is given.", "Without a U, the gap in r²SCAN of a compound with moments on an open d shell can be several times too narrow.", "By the formula's charges, its Ir has four 5d electrons, and in an octahedron spin–orbit coupling usually leaves such an ion with no moment (J = 0). So the real crystal may well have no moments on Ir, and no order of them. In our tests K₂OsBr₆ and Ba₂YIrO₆ kept their moments even with the coupling, though both are really non-magnetic (Warzanowski et al., doi:10.1103/PhysRevB.108.125120, 2023; and Hammerath et al., arXiv:1707.06027, 2017)."]}, "run_times": {"this_property": ["Our DFT code, r²SCAN single point with density of states (76 atoms, 48 k-points, 196-point k-mesh for the density of states, spin-polarised): 30 min on 16 vCPUs (AMD EPYC)."]}}